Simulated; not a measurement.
{"formula": "TiMo2NiP4", "space_group": "P-3m1", "property": "plasma frequency and Fermi velocity", "method": {"name": "r²SCAN", "program": "The DFT code and BoltzTraP2 26.3.1", "known_error": "In our tests on 28 metals, its plasma frequencies missed the measured ones by 13% in the median and were mostly too high, most of all in the magnets Fe and FeSn, at 1.7 and 2.6 times the measured."}, "notes": ["BoltzTraP2 interpolated the bands from 11920 irreducible k-points. The sums over the Fermi surface are at 300 K, without spin–orbit coupling. The plasma frequency is Drude's, unscreened. All electrons are taken to have one mean free path λ, which isn't calculated. Correlations that make electrons heavier are left out."], "values": {"plasma_frequency_eV": 2.55, "rms_fermi_velocity_1e5_m_per_s": 3.0, "resistivity_times_mean_free_path_1e-16_ohm_m2": 25.2, "lowest_plasma_frequency_eV": 2.54, "highest_plasma_frequency_eV": 2.57, "resistivity_times_mean_free_path_along_best_axis_1e-16_ohm_m2": 23.9, "resistivity_times_mean_free_path_along_worst_axis_1e-16_ohm_m2": 28.3}, "structure": {"cell": {"a": 3.293, "c": 12.023}, "sites": [["Ti", "1a", 0, 0, 0], ["Mo", "2c", 0, 0, 0.2668], ["Ni", "1b", 0, 0, 0.5], ["P", "2d", "1/3", "2/3", 0.1346], ["P", "2d", "1/3", "2/3", 0.3943]], "relaxed_in": "r²SCAN", "starting_structure": "a calculated one from the Open Quantum Materials Database"}, "ground_state": {"method": "r²SCAN", "program": "dft", "energy_above_hull_meV_per_atom": 21, "magnetic_order": "none"}, "notes_on_the_results": {"notes": ["The plasma frequency is 2.54 eV in the ab plane and 2.57 along c, with a root mean square of 2.55. On their own k-mesh, these sums have 0.39 states per eV and atom at the Fermi level.", "The resistivity times λ is 23.9 × 10⁻¹⁶ Ω m² in the ab plane and 28.3 along c, with a harmonic mean of 25.2."]}, "run_times": {"this_property": ["r²SCAN single point with band energies (8 atoms, 576 k-points, bands at 88 k-points): 14 s on 4 vCPUs (AMD EPYC).", "r²SCAN single point with band energies, 17 runs (8 atoms, 576 k-points): from 7 s (bands at 320 k-points) to 31 s (bands at 1,987 k-points) on 16 vCPUs, summing to 4.8 min.", "BoltzTraP2, band interpolation and Boltzmann transport, 4 runs (8 atoms, 5 bands): from 4 s (88 irreducible k-points) to 13 s (1,517 irreducible k-points) on 4 vCPUs (AMD EPYC), summing to 25 s.", "BoltzTraP2, band interpolation and Boltzmann transport, 2 runs (8 atoms, 5 bands): 75 s (4,197 irreducible k-points) and 11 min (11,920 irreducible k-points) on 32 vCPUs.", "Together these used 7.8 vCPU-hours."]}}